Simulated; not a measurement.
{"formula": "Sr3Au2Zn4", "space_group": "C2/m", "property": "electric field gradients and quadrupole couplings", "method": {"name": "r²SCAN", "program": "dft", "known_error": "These runs use's own PAW data, which differ from the ground state's."}, "notes": ["The gradients are for atoms at rest. Vzz is the tensor's principal value of largest size. A coupling is the size of eQVzz/h, for the isotope's tabulated quadrupole moment Q (Stone, IAEA, INDC(NDS)-0833, 2021). A site's number counts its element's sites in the structure's order.", "Spin–orbit coupling is left out, which can move the gradients at and beside Au. In our tests it moved some heavy elements' by next to nothing, and Bi's in Bi₂Se₃ by over half."], "caution": "Some of these results are doubtful; see the notes after them.", "structure": {"cell": {"a": 11.638, "b": 4.488, "c": 8.904, "beta": 104.36}, "sites": [["Sr", "2a", 0, 0, 0], ["Sr", "4i", 0.3297, 0, 0.3369], ["Au", "4i", 0.39, 0, 0.7254], ["Zn", "4i", 0.0499, 0, 0.3863], ["Zn", "4i", 0.2749, 0, 0.9457]], "relaxed_in": "r²SCAN", "starting_structure": "a calculated one from the Alexandria database"}, "values": {"sites": {"Sr1": {"Vzz_1e21_V_per_m2": -3.37, "asymmetry": 0.17, "isotope": "87Sr", "quadrupole_coupling_size_MHz": 24.9, "highest_NQR_line_MHz": 4.13}, "Sr2": {"Vzz_1e21_V_per_m2": -3.22, "asymmetry": 0.1, "isotope": "87Sr", "quadrupole_coupling_size_MHz": 23.8, "highest_NQR_line_MHz": 3.96}, "Au": {"Vzz_1e21_V_per_m2": 26.9, "asymmetry": 0.17, "Vzz_axis": "at 89° to its shortest bond (to Zn)", "isotope": "197Au", "quadrupole_coupling_size_MHz": 356, "highest_NQR_line_MHz": 179}, "Zn1": {"Vzz_1e21_V_per_m2": 7.44, "asymmetry": 0.0, "isotope": "67Zn", "quadrupole_coupling_size_MHz": 22.0, "highest_NQR_line_MHz": 6.59}, "Zn2": {"Vzz_1e21_V_per_m2": 7.76, "asymmetry": 0.03, "isotope": "67Zn", "quadrupole_coupling_size_MHz": 22.9, "highest_NQR_line_MHz": 6.87}}}, "ground_state": {"method": "r²SCAN", "program": "dft", "energy_above_hull_meV_per_atom": 16, "magnetic_order": "none"}, "notes_on_the_results": {"notes": ["By Löwdin's projections in the DFT code, Au's d orbitals hold 9.73 electrons, and dxy + dx²−y² − (dxz + dyz)/2 − dz² is −0.01, with z along the axis of Vzz. These counts move charge from anions to cations, so they compare only between sites with like neighbours, and to about 0.03 electron. A positive imbalance makes Vzz more positive, but uneven p orbitals, which aren't counted, often outweigh it.", "The gradient at Au is less sure than the known error says. Those of linear gold(I) were 11 to 38% too small, and those of square-planar gold(III) up to 1.9 mm/s off, most of all where the measured one is near zero.", "At Sr1, Sr2, Zn1 and Zn2, a coarser mesh of k-points may change the gradient by up to a quarter, or by 0.04 × 10²¹ V/m² where it is small."]}, "run_times": {"this_property": ["r²SCAN single point with electric field gradients (9 atoms, 1,728 k-points): 89 s on 16 vCPUs (Intel Xeon).", "r²SCAN single point with electric field gradients on a coarser k-mesh as a check (9 atoms, 800 k-points): 61 s on 4 vCPUs (Intel Xeon).", "r²SCAN single point (9 atoms, 450 k-points): 18 s on 16 vCPUs (AMD EPYC).", "Together these used 33 vCPU-minutes."]}}